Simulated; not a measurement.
{"formula": "NaNiCo2F8", "space_group": "Cmmm", "property": "magnetic ground state among collinear orders", "method": {"name": "r²SCAN+U (U = 2.4 eV on Ni and 2.3 eV on Co)", "program": "dft", "known_error": "On oxides and halides with a U in our tests, it told rightly whether a magnet has a net moment or is an antiferromagnet in 158 of 184, missed measured ordered moments by 0.3 μB on average, and gave an order to 10 of 11 that really have none. Its competing phases and elements may have used any of our builds. Put on one zero, their energies agreed within 0.13 meV per atom in nine of ten, but about one magnetic run in fifty ended in another state."}, "notes": ["The moments are spins alone, and a site's is that within a sphere whose radius is about 0.4 of its atom's shortest bond.", "A label such as F1 counts that element's sites, in the structure's order.", "In our tests on five chlorides and bromides, the gap in r²SCAN with a U was up to 1.5 eV too narrow. We have tested no fluoride, whose gap may be several eV too narrow."], "caution": "Some of these results are doubtful; see the notes after them.", "structure": {"cell": {"a": 6.574, "b": 6.752, "c": 6.318}, "sites": [["Na", "2a", 0, 0, 0], ["Ni", "2d", 0, 0, 0.5], ["Co", "4l", 0, 0.5, 0.251], ["F", "4i", 0, 0.3224, 0], ["F", "4j", 0, 0.3045, 0.5], ["F", "8o", 0.2098, 0, 0.2728]], "relaxed_in": "r²SCAN+U (U = 2.4 eV on Ni and 2.3 eV on Co)", "starting_structure": "a calculated one from the Alexandria database"}, "values": {"magnetic_order": "ferrimagnetic", "kind_of_order_is_decided_in_this_method": true, "net_moment_μB_per_formula_unit": 5.0, "magnetisation_T": 0.42, "site_moments_μB": {"Ni": -1.73, "Co": 2.89, "F1": 0.13, "F2": 0.06, "F3": 0.05}, "list_of_orders": [{"order": "the ground state's order (spins opposed in none of the Co–Co pairs at 3.16 Å, all of the Co–Ni pairs at 3.65 Å, all at 3.73 Å and none of the Ni–Ni pairs at 4.71 Å)", "energy_meV_per_magnetic_atom": -28}, {"order": "spins opposed in none of the Co–Co pairs at 3.16 Å, all of the Co–Ni pairs at 3.65 Å, none at 3.73 Å and all of the Ni–Ni pairs at 4.71 Å", "energy_meV_per_magnetic_atom": -20}, {"order": "spins opposed in none of the Co–Co pairs at 3.16 Å, half of the Co–Ni pairs at 3.65 Å, half at 3.73 Å and half of the Ni–Ni pairs at 4.71 Å", "energy_meV_per_magnetic_atom": -14.7}, {"order": "spins opposed in all of the Co–Co pairs at 3.16 Å, half of the Co–Ni pairs at 3.65 Å, half at 3.73 Å and half of the Ni–Ni pairs at 4.71 Å", "energy_meV_per_magnetic_atom": -13.8}, {"order": "parallel spins", "energy_meV_per_magnetic_atom": 0}]}, "ground_state": {"method": "r²SCAN+U", "program": "dft", "energy_above_hull_meV_per_atom": 28}, "notes_on_the_results": {"notes": ["By their coarse meshes of k-points, the list's energies can be several meV off.", "Spins are parallel out to 3.17 Å, and opposed in all of the Co–Ni pairs at 3.64 Å and in all at 3.72 Å.", "This is the lowest state found from 16 collinear starts. The list's distances and energies, per Ni or Co atom, are from rougher runs with fewer k-points, on the structure relaxed from parallel spins. With the two compared states relaxed and with the full k-points, this state lies 28 meV per Ni or Co atom below parallel spins. The list leaves out further states, from −13.3 up.", "The electrons with a U may settle in several states, and this is the lowest that a search found in this cell."]}}